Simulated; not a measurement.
{"formula": "KCdPuCl6", "space_group": "P-31c", "property": "magnetic ground state among collinear orders", "method": {"name": "r²SCAN+rVV10", "program": "dft", "known_error": "On compounds of Ce, Yb and the actinides in our tests, it told rightly whether a magnet has a net moment or is an antiferromagnet in 29 of 41, and gave moments to 30 of 43 that have no magnetic order."}, "notes": ["The moments are spins alone, and a site's is that within a sphere whose radius is about 0.4 of its atom's shortest bond.", "The values with spin–orbit coupling rest on a further run, with no atom moved and the spins started along c. All the others leave it out. A small change in an actinide's spin doesn't show that the coupling matters little.", "A partly filled 5f shell has several states in r²SCAN, and a calculation can end in one that is up to 0.1 eV per atom above the lowest, with another gap and another ranking of the magnetic orders.", "The moments on plutonium are the spins alone, without the orbital moment, which opposes the spin and is usually as large or larger. The real moments on plutonium, and their order, may be quite different, or they may vanish. With five 5f electrons plutonium's real moment is about 1 μB at most, and with six it is zero, so a larger spin here doesn't mean a larger real moment.", "r²SCAN puts the filled 5f levels of plutonium too high and the empty ones too low, so the real gap may be much wider than r²SCAN's, as it was by 1.5 to 2 eV in our tests of three dioxides.", "With spin–orbit coupling a gap in r²SCAN+rVV10 is usually too narrow, so it needn't be nearer the real one than the gap without."], "caution": "Some of these results are doubtful; see the notes after them.", "structure": {"cell": {"a": 6.969, "c": 12.971}, "sites": [["K", "2b", 0, 0, 0], ["Cd", "2c", "1/3", "2/3", 0.25], ["Pu", "2d", "2/3", "1/3", 0.25], ["Cl", "12i", 0.0106, 0.3717, 0.1337]], "relaxed_in": "r²SCAN+rVV10", "starting_structure": "a calculated one from the Alexandria database"}, "values": {"magnetic_order": "ferromagnetic", "kind_of_order_is_decided_in_this_method": false, "net_moment_μB_per_formula_unit": 5.0, "magnetisation_T": 0.21, "site_moments_μB": {"Pu": 4.71}, "with_spin_orbit": {"sizes_of_spin_moments_μB": {"Pu": 4.55}, "net_spin_moment_μB_per_formula_unit": 4.86}, "without_it_on_the_same_k_points": {"sizes_of_spin_moments_μB": {"Pu": 4.71}, "net_spin_moment_μB_per_formula_unit": 5.0}, "list_of_orders_from_another_structure_or_filling": [{"order": "parallel spins", "energy_meV_per_magnetic_atom": 0}, {"order": "spins opposed in none of the Pu–Pu pairs at 6.96 Å and all at 7.62 Å", "energy_meV_per_magnetic_atom": 0.0}, {"order": "spins opposed in all of the Pu–Pu pairs at 6.96 Å and none at 7.62 Å", "energy_meV_per_magnetic_atom": 0.3}, {"order": "spins opposed in all of the Pu–Pu pairs at 6.96 Å and all at 7.62 Å", "energy_meV_per_magnetic_atom": 0.4}]}, "ground_state": {"method": "r²SCAN+rVV10", "program": "dft", "energy_above_hull_meV_per_atom": 53}, "notes_on_the_results": {"notes": ["By their coarse meshes of k-points, the list's energies can be several meV off.", "The runs in the list of orders had another structure, spin state or filling of the orbitals than the ground state, so their energies don't measure the coupling of its spins.", "The lowest orders that were compared lie within 1 meV per magnetic atom of each other, so in this method the crystal would order only below about 10 K, if at all, unless other pairs of spins couple more strongly.", "The magnetic order is undecided, since the lowest states are too close to rank with confidence. One of them has opposed spins and no net moment, and the values are for another.", "This is the lowest state found from 14 collinear starts. The list's distances and energies, per Pu, are from rougher runs with fewer k-points, on one structure close to the final one. With the two compared states relaxed and with the full k-points, the best other state lies within 0.1 meV per Pu of it. The list leaves out further states, from +0.4 up.", "Parallel spins gain 286 meV per Pu on leaving the crystal's symmetry, under which the electrons share a degenerate level's orbitals equally. That comes from filling some of those orbitals rather than others, together with the distortion, and mostly from the filling if the atoms hardly move.", "Spin–orbit coupling, which the search of orders leaves out, splits an f shell's levels by itself, so the real crystal may gain nothing by distorting.", "A distortion to a lower symmetry strains the crystal by up to 0.3% and shifts atoms by up to 0.02 Å, which is averaged out in the structure that is given."]}}